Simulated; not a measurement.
{"formula": "Hf4Co2IrCu", "space_group": "R-3m", "property": "plasma frequency and Fermi velocity", "method": {"name": "r²SCAN", "program": "The DFT code and BoltzTraP2 26.3.1", "known_error": "In our tests on 28 metals, its plasma frequencies missed the measured ones by 13% in the median and were mostly too high, most of all in the magnets Fe and FeSn, at 1.7 and 2.6 times the measured."}, "notes": ["BoltzTraP2 interpolated the bands from 2891 irreducible k-points. The sums over the Fermi surface are at 300 K, without spin–orbit coupling. The plasma frequency is Drude's, unscreened. All electrons are taken to have one mean free path λ, which isn't calculated. Correlations that make electrons heavier are left out.", "These are the figures of the magnetic order that is given, and can change much with that order.", "The remaining notes are on the crystal's structure and ground state.", "r²SCAN puts the magnetic metals Cr, Fe and Co too low in energy beside many of their compounds, so one that has been made can seem unstable, most of all where that element is among its competing phases.", "r²SCAN can give a metal moments that are too large, or that the real one lacks, and can choose the wrong order."], "values": {"plasma_frequency_eV": 2.99, "rms_fermi_velocity_1e5_m_per_s": 4.04, "resistivity_times_mean_free_path_1e-16_ohm_m2": 23.4, "lowest_plasma_frequency_eV": 2.92, "highest_plasma_frequency_eV": 3.12, "resistivity_times_mean_free_path_along_best_axis_1e-16_ohm_m2": 21.2, "resistivity_times_mean_free_path_along_worst_axis_1e-16_ohm_m2": 24.7, "spin_polarisation_of_current_percent": 67}, "structure": {"cell": {"a": 4.533, "c": 22.29}, "sites": [["Hf", "6c", 0, 0, 0.1263], ["Hf", "6c", 0, 0, 0.3762], ["Co", "6c", 0, 0, 0.2495], ["Ir", "3a", 0, 0, 0], ["Cu", "3b", 0, 0, 0.5]], "relaxed_in": "r²SCAN", "starting_structure": "a calculated one from the Alexandria database"}, "ground_state": {"method": "r²SCAN", "program": "dft", "energy_above_hull_meV_per_atom": 23, "magnetic_order": "ferromagnetic"}, "notes_on_the_results": {"notes": ["The plasma frequency is 2.92 eV in the ab plane and 3.12 along c, with a root mean square of 2.99.", "The resistivity times λ is 24.7 × 10⁻¹⁶ Ω m² in the ab plane and 21.2 along c, with a harmonic mean of 23.4.", "The mean plasma frequency is 2.73 eV for the majority spin and 1.21 eV for the minority spin, which add in squares. In these sums the two spins have 0.29 and 0.06 states per eV and atom, with root-mean-square velocities of 4.06 and 3.96 × 10⁵ m/s. With one relaxation time, the current's spin polarisation is 67%, in favour of the majority spin."]}, "run_times": {"this_property": ["r²SCAN single point with band energies, 14 runs (8 atoms, 864 k-points, spin-polarised): from 22 s (bands at 58 k-points) to 65 s (bands at 320 k-points) on 16 vCPUs (AMD EPYC), summing to 9.6 min.", "BoltzTraP2, band interpolation and Boltzmann transport, 5 runs (8 atoms, 9 bands): from 6 s (58 irreducible k-points) to 89 s (2,891 irreducible k-points) on 4 vCPUs (AMD EPYC), summing to 2.1 min.", "Together these used 2.7 vCPU-hours."]}}